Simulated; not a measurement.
{"formula": "La8O8Te3Se", "space_group": "P4/mmm", "property": "spin–orbit splittings at the band edges", "method": {"name": "r²SCAN with spin–orbit coupling", "program": "dft", "known_error": "In our tests on 11 semiconductors with no atom heavier than tellurium, r²SCAN's split-off energies were typically 5% under the measured ones (in Carrier and Wei, arXiv:cond-mat/0403409), while its gaps are usually too narrow, and its spin splittings have had only one test against measurement (Sakano et al., arXiv:1205.3005)."}, "notes": ["The bands, and so the gap, were made self-consistent with spin–orbit coupling, with no atom moved.", "The crystal has an inversion, which with time reversal keeps every level twofold, so no band's spins are split.", "The remaining notes are on the crystal's structure and ground state.", "The gap in r²SCAN is typically 20 to 30% too narrow, by our tests.", "With spin–orbit coupling a gap in r²SCAN is usually too narrow, so it needn't be nearer the real one than the gap without."], "structure": {"cell": {"a": 4.105, "c": 26.143}, "sites": [["La", "2g", 0, 0, 0.1727], ["La", "2g", 0, 0, 0.3331], ["La", "2h", 0.5, 0.5, 0.0802], ["La", "2h", 0.5, 0.5, 0.4254], ["O", "4i", 0, 0.5, 0.1264], ["O", "4i", 0, 0.5, 0.3793], ["Te", "1a", 0, 0, 0], ["Te", "2h", 0.5, 0.5, 0.2529], ["Se", "1b", 0, 0, 0.5]], "relaxed_in": "r²SCAN", "starting_structure": "a calculated one from the Materials Project"}, "values": {"r²SCAN_gap_without_the_coupling_eV": 2.39, "r²SCAN_gap_with_the_coupling_eV": 2.19, "valence_top_at": "Γ", "conduction_bottom_at": "Γ", "valence_spin_splitting_meV": 0, "valence_spin_splitting_coefficient_α_eV_Å": 0, "conduction_spin_splitting_meV": 0, "conduction_spin_splitting_coefficient_α_eV_Å": 0}, "ground_state": {"method": "r²SCAN", "program": "dft", "energy_above_hull_meV_per_atom": 4, "magnetic_order": "none"}, "notes_on_the_results": {"notes": ["Without the coupling, neither edge is a threefold level that lies clear of the other bands, so no split-off energy is given."]}, "run_times": {"this_property": ["r²SCAN+SOC single point with band energies (20 atoms, 32 k-points, with a search for the band edges over many further k-points): 35 s on 16 vCPUs (AMD EPYC)."]}}